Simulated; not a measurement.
{"film": "amorphous In–Ga–Zn oxide (In:Ga:Zn = 4:1:1)", "defect": "one added O", "series": "Added O atoms in amorphous In–Ga–Zn oxide (In:Ga:Zn = 4:1:1), from site to site", "method": "Plane-wave PAW DFT in our DFT code, at the one k-point (¼, ¼, ¼) and at the film's own fixed lattice. r²SCAN found the structures, with the middle of a smooth cutoff at 330 eV in the searches and then at 540 eV. HSE06, DD-PBE0 and HISS are single points at those structures, at 510 eV. DD-PBE0 has 1/ε∞ = 0.257 of exact exchange, by the film's calculated ε∞, and HISS is a double range-separated hybrid. An even number of electrons was relaxed without spin, and then tested for a lower magnetic state in r²SCAN, but in the hybrids only at a peroxide's saddles with a narrow gap. \"HSE06, relaxed\" is no single point, but has each structure converged again in HSE06. At each charge DFT relaxed starting structures about the site. Where a first round of those gave a form of the wanted sort, with an even number of electrons, a learned potential proposed more. The lowest form of that sort was taken, which needn't be the lowest in the cell. Where hops were searched, it then settled, step by step, into any lower minimum that it reaches with its charge kept, either over less than 0.2 eV or, if that minimum is no hop away, by a way no higher than its lowest hop. The film wasn't annealed about it. At −2 the added O is an oxide ion like the rest, and is taken to be the one that is left over when all O are matched to the perfect film's sites by the least movement. At 0 two O are bonded, as a peroxide. The first starts lay within about 3.5 Å of the chosen O, and were followed wherever they relaxed to. The charge −1, which has one hole within 4.2 Å of the added O, was searched from their forms. A single hole counts as trapped if two atoms have at least 0.45 of its spin in r²SCAN, by Hirshfeld's moments. r²SCAN tends to spread a hole, and to distort the film too little about it. It may find none where a hybrid would, and the hybrids' single points may bind one too weakly. That, or a missed form, would make the correlation energy U too low. So a hole was also relaxed in HSE06 directly, with the metals pushed back from one O near the defect, and the spin set there. It began from r²SCAN's lowest minimum, or from the form with no hole, and r²SCAN's starts may include its result. In \"HSE06, relaxed\", levels and comparisons between sites take the lower of the two forms, unless that hole went over 4.2 Å away. Where it's over 0.1 eV the lower, those comparisons leave out the other methods' values that involve this charge, as a film's means always do. They leave out those values in every method where HSE06's hole didn't stay at the defect, and r²SCAN's lies over 0.2 eV above one that spread or went elsewhere. A formation energy has the Fermi level at the same method's conduction edge, counts O from ½O₂ at rest, and has Kumagai and Oba's correction for a charge's images. A level (q/q′) is the Fermi level at which those charges' lowest forms tie. Unless they say otherwise, levels are counted from the same method's conduction edge in the perfect cell, with its atoms at rest, so a positive one is in the band. The valence edge is that cell's highest filled level, and a level under it means that the holes would rather be in the band. Two charges' forms may lie at different places, and what is calculated from both then includes the energy of that move. The edges are from a 2×2×2 mesh through Γ. Electrons that spread over more than a quarter of the atoms are the band's, and give no value. Atoms' charges and spins, lengths and harmonic wavenumbers are r²SCAN's, the last with all but the defect's own atoms held. A free energy adds the ideal gases, those atoms' modes and an O₂'s spin states, less the chosen O's three modes for each O of the film that those atoms include or replace, and no other change in the film's vibrations or edges. To see whether the glass itself had relaxed, each of r²SCAN's forms was undone and relaxed, which can miss a gain. A form one hop away wasn't, and may include one. It's the end of a hop that was recorded, and others may end lower. In, Ga and Zn count as bonded to O, F or N within 2.65, 2.35 and 2.5 Å, and to Cl within 0.35 more. Two anions are bonded within 2.1 Å, or 2.3 with Cl. A metal's count of O leaves out an added O₂. Its bond to O is broken or made if it passes that length by 0.15 Å on both sides. Coordinates are in Å from the middle of the defect's anions, or from the O that has most of a lone hole, as are a form's distances to the chosen site and to other forms. The film's change leaves out any atom that is added or taken out, with its bonds.", "film's_making": "The film is modelled by 7 cubic, periodic and stoichiometric cells of 174 atoms, with no surface and no hydrogen of their own. A learned potential cooled each from a melt, at 10 K/ps from 1,900 to 700 K, at no pressure. 1 more of this film's cells was dropped for beginning to crystallise. r²SCAN relaxed the cells to zero pressure, though a cube keeps a shear stress of about 1 GPa, and aged them: it put a vacancy (neutral, and +2) or a proton at each O, or a hydride beside each metal atom, relaxed, undid that and relaxed again, and kept any form that was over 0.04 eV lower with no O–O or metal–metal bond. A wider search can still find lower ones. A sputtered or ALD film isn't made so, and its structure may differ.", "known_errors": "At 30 sites of ten such defects in three compositions, r²SCAN's search was repeated with up to twice the starts and other random shakes. Of their 55 forms, 51 kept their energy within 0.05 eV. The other four differed by 0.3 to 0.5 eV (20 to 35% of r²SCAN's mean gap), two each way, so a search can miss a lower form. In cells four times as large, relaxed again in r²SCAN at the lower cutoff and with no new search, 55 formation energies moved by 0.13 eV, and 39 levels by 0.12 (root mean squares; both about 9% of that gap). Those of charged added O, of two holes and of two trapped electrons moved by up to 0.5. At the same structures, 16 r²SCAN levels differed in VASP by 0.04 eV, and 47 formation energies by 0.08 (root mean squares; 3 and 6% of that gap). From each method's conduction edge, 27 two-electron levels of added O, and of N, F or Cl in an O's place, lay on average 0.60 eV higher in r²SCAN than in the RPA with G₀W₀'s edge, and 0.42 higher in HSE06 (20 and 14% of G₀W₀'s gap). DD-PBE0's and HISS's differed from the RPA's by 2 and 4% of it (root mean squares).", "lab_check": "No energy or level of this defect in an amorphous film was compared with a measurement, so those and their trends with composition are unchecked. We found no sound measured energy of a peroxide of In, Ga or Zn. In crystals, the enthalpies of making Li₂O₂, SrO₂ and BaO₂ from their metals' oxides and O₂ were compared with measured ones, at 298 K and with r²SCAN's harmonic modes. HSE06's were too high by 0.29 eV for each added O (a root mean square; 49% of their size), which misses our bar of 0.2 eV, DD-PBE0's by 49%, HISS's by 41% and r²SCAN's by 27%. HSE06's changes between metals were off by 17% of the measured changes, within our bar of 50%. HSE06's gap of amorphous InGaZnO₄ is 21% under measured ones, and DD-PBE0's and HISS's are 8 to 9% over.", "cell": {"atoms": "In48 Ga12 Zn12 O102", "side_Å": 13.05, "film's_density_g/cm³": 6.37}, "site": "cell 4, site 168, an O that was chosen at random, apart from its cell's others", "cell's_gap_eV": {"r²SCAN": 1.27, "HSE06": 2.29, "DD-PBE0": 3.04, "HISS": 3.21, "HSE06, relaxed": 2.35}, "calculated_static_permittivity_in_the_correction": 14.0, "charges": [{"charge": "0", "starting_structures": "48", "it_is": "a peroxide ion", "bonds": ["O–O at 1.478 Å"], "its_anions": [{"atom": "O", "its_metals_(and_how_many_O_each_has)": "Zn at 2.01 Å (5 O), In at 2.21 Å (6 O), In at 2.65 Å (6 O)", "Bader_charge_e": -0.71}, {"atom": "O", "its_metals_(and_how_many_O_each_has)": "In at 2.20 Å (6 O), In at 2.26 Å (6 O)", "Bader_charge_e": -0.68}], "from_the_chosen_site_Å": 3.17, "film's_change": {"furthest_move": "Zn by 1.06 Å", "move_over_0.5_Å": "1 Zn, 2 In and 3 O", "bonds_broken": "2 In–O, 1 Ga–O and 2 Zn–O", "bonds_made": "3 In–O and 2 Zn–O"}, "its_own_atoms'_wavenumbers_cm⁻¹": [864, 451, 397, 334, 313, 230], "formation_energy_eV": {"r²SCAN": 0.1, "HSE06": 0.21, "DD-PBE0": 0.2, "HISS": 0.03, "HSE06, relaxed": 0.2}, "to_add_for_a_free_energy_eV": {"against": "0.2 bar of O₂", "100 °C": 0.37}}, {"charge": "−1", "starting_structures": "15, of which 10 trapped their charge on other atoms", "its_anions": [{"atom": "O", "its_metals_(and_how_many_O_each_has)": "Zn at 1.87 Å (4 O), In at 2.15 Å (6 O), In at 2.19 Å (5 O)", "Bader_charge_e": -1.09, "spin": 0.29}], "atoms_with_at_least_0.1_of_the_hole's_spin": [{"atom": "O", "its_metals_(and_how_many_O_each_has)": "In at 2.13 Å (5 O), In at 2.21 Å (6 O), In at 2.35 Å (6 O)", "Bader_charge_e": -0.93, "spin": 0.56, "is_the_defect's_own_atom": false}, {"atom": "O", "its_metals_(and_how_many_O_each_has)": "Zn at 1.87 Å (4 O), In at 2.15 Å (6 O), In at 2.19 Å (5 O)", "Bader_charge_e": -1.09, "spin": 0.29, "from_the_first_Å": 2.24, "is_the_defect's_own_atom": true}], "from_the_chosen_site_Å": 4.2, "film's_change": {"furthest_move": "Zn by 1.46 Å", "move_over_0.5_Å": "1 Zn, 3 O and 3 In", "bonds_broken": "3 In–O, 1 Ga–O and 3 Zn–O", "bonds_made": "4 In–O and 2 Zn–O"}, "formation_energy_eV": {"r²SCAN": 0.17, "HSE06": 0.34, "DD-PBE0": -0.01, "HISS": -0.31, "HSE06, relaxed": 0.29}, "of_which_the_images'_correction_in_r²SCAN_eV": 0.07, "the_hole_as_it_relaxed_in_HSE06_directly,_with_that_method's_lengths_and_spins": {"its_anions": [{"atom": "O", "its_metals_(and_how_many_O_each_has)": "Zn at 1.88 Å (4 O), In at 2.13 Å (6 O), In at 2.18 Å (5 O)", "spin": 0.25}], "atoms_with_at_least_0.1_of_the_hole's_spin": [{"atom": "O", "its_metals_(and_how_many_O_each_has)": "In at 2.14 Å (5 O), In at 2.22 Å (6 O), In at 2.42 Å (6 O)", "spin": 0.65, "is_the_defect's_own_atom": false}, {"atom": "O", "its_metals_(and_how_many_O_each_has)": "Zn at 1.88 Å (4 O), In at 2.13 Å (6 O), In at 2.18 Å (5 O)", "spin": 0.25, "from_the_first_Å": 2.21, "is_the_defect's_own_atom": true}], "from_the_chosen_site_Å": 4.2, "from_the_other_charges'_forms_Å": {"0": 1.1, "−2": 3.1}, "film's_change": {"furthest_move": "Zn by 1.46 Å", "move_over_0.5_Å": "1 Zn, 3 O and 3 In", "bonds_broken": "3 In–O, 1 Ga–O and 3 Zn–O", "bonds_made": "3 In–O and 2 Zn–O"}, "formation_energy_eV": {"HSE06, relaxed": 0.29}}}, {"charge": "−2", "starting_structures": "39", "it_is": "an oxide ion", "its_anions": [{"atom": "O", "its_metals_(and_how_many_O_each_has)": "Ga at 1.91 Å (5 O), In at 2.12 Å (6 O), Ga at 2.24 Å (6 O), In at 2.25 Å (6 O)", "Bader_charge_e": -1.31}], "from_the_chosen_site_Å": 5.79, "film's_change": {"furthest_move": "O by 1.25 Å", "move_over_0.5_Å": "9 O, 2 In and 1 Zn", "bonds_broken": "7 In–O, 1 Ga–O and 1 Zn–O", "bonds_made": "5 In–O and 4 Zn–O"}, "atoms_within_3.5_Å_xyz": "O 0.00 0.00 0.00; Ga -1.79 0.63 -0.22; In 0.11 -0.69 -2.00; Ga -0.44 -1.03 1.94; In 1.87 0.71 1.03; O 1.47 -1.41 1.49; O -2.06 -0.98 -1.37; O 0.23 0.76 2.55; O -2.25 -0.06 1.46; O -1.20 2.47 0.33; O 0.15 1.41 -2.40; O 0.04 -2.74 -1.34; O 2.19 2.32 -0.33; O -1.09 -2.73 1.43; O 2.14 -0.42 -2.54; In 1.49 -3.09 0.10; In 0.41 3.33 -0.71; In -1.59 1.91 2.42", "its_own_atoms'_wavenumbers_cm⁻¹": [553, 505, 327], "formation_energy_eV": {"r²SCAN": -0.49}, "of_which_the_images'_correction_in_r²SCAN_eV": 0.27, "to_add_for_a_free_energy_eV": {"against": "0.2 bar of O₂"}}], "between_the_charges'_forms_in_r²SCAN_Å": {"0 and −1": 1.1, "0 and −2": 3.7, "−1 and −2": 3.1}, "levels_from_the_conduction_edge_eV": {"(0/−2)": {"r²SCAN": -0.29, "HSE06": -0.41, "DD-PBE0": -0.74, "HISS": -0.84, "HSE06, relaxed": -0.45}, "(0/−1)": {"r²SCAN": 0.07, "HSE06": 0.13, "DD-PBE0": -0.21, "HISS": -0.34, "HSE06, relaxed": 0.09}, "(−1/−2)": {"r²SCAN": -0.65, "HSE06": -0.95, "DD-PBE0": -1.28, "HISS": -1.34, "HSE06, relaxed": -0.99}}, "those_levels_over_the_valence_edge_eV": {"(0/−2)": {"r²SCAN": 0.98, "HSE06": 1.88, "DD-PBE0": 2.3, "HISS": 2.37, "HSE06, relaxed": 1.9}, "(0/−1)": {"r²SCAN": 1.34, "HSE06": 2.41, "DD-PBE0": 2.84, "HISS": 2.87, "HSE06, relaxed": 2.43}, "(−1/−2)": {"r²SCAN": 0.62, "HSE06": 1.34, "DD-PBE0": 1.77, "HISS": 1.87, "HSE06, relaxed": 1.36}}, "correlation_energy_U,_the_second_electron's_level_less_the_first's_eV": {"r²SCAN": -0.72, "HSE06": -1.07, "DD-PBE0": -1.07, "HISS": -1.0, "HSE06, relaxed": -1.07}, "stablest_of_these_charges_at_the_conduction_edge,_before_any_hop": {"r²SCAN": "−2", "HSE06": "−2", "DD-PBE0": "−2", "HISS": "−2", "HSE06, relaxed": "−2"}, "those_methods_agree_on_it": true, "notes": ["At charge −2, this is the form into which it settled while its hops were searched, 0.23 eV under the first search's lowest in r²SCAN.", "At charge 0, the film doesn't go back once the defect is undone, but in r²SCAN stays 0.08 eV over where it began.", "At charge −1, the film doesn't go back once the defect is undone, but in r²SCAN stays 0.42 eV over where it began."], "note_on_the_runs": "A run of rough relaxations has up to four, with the time of all and the steps of the longest.", "run_times": ["rough r²SCAN relaxations of a search, in our DFT code, 47 runs (174 to 175 atoms): 158 to 1,890 s each on 4 vCPUs (AMD EPYC, Intel Xeon).", "relaxations with a learned potential, and not DFT, 2 runs (175 atoms): 5 to 9 s each on one shared H100.", "r²SCAN relaxation and single point, in our DFT code, 10 runs (174 to 175 atoms): 215 to 471 s each on 8 vCPUs (AMD EPYC, Intel Xeon).", "single points in HSE06, DD-PBE0, HISS, with the search for lower states, in our DFT code, 4 runs (175 atoms): 46 to 136 s each on one H100.", "HSE06 relaxation and single point, in our DFT code, 5 runs (175 atoms): 24 to 55 s each on one H100.", "r²SCAN force constants by finite differences, in our DFT code, 4 runs (174 to 175 atoms): 273 to 846 s each on 8 vCPUs (AMD EPYC, Intel Xeon).", "the molecule O₂ in each method, in our DFT code (2 atoms): 58 s on one H200.", "single points in HSE06, DD-PBE0, HISS, with the search for lower states, in our DFT code (175 atoms): 1,553 s on 16 vCPUs (Intel Xeon).", "HSE06 relaxation and single point, in our DFT code (175 atoms): 1,185 s on 16 vCPUs (Intel Xeon).", "rough r²SCAN relaxations of a search, in our DFT code (174 atoms): 46 s on 8 vCPUs (AMD EPYC).", "r²SCAN relaxation and single point, in our DFT code (174 atoms): 15 s on one H200.", "single points in HSE06, DD-PBE0, HISS, with the search for lower states, in our DFT code (174 atoms): 40 s on one H200.", "HSE06 relaxation and single point, in our DFT code (174 atoms): 21 s on one H200.", "single points in r²SCAN, HSE06, DD-PBE0, HISS, with the search for lower states, in our DFT code (174 atoms): 136 s on one H200.", "single points in HSE06, with the search for lower states, in our DFT code (174 atoms): 38 s on one H200."]}